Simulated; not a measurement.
{"material": "amorphous Si₅₁Sr₃₄Al₁₅ oxide", "family": "silicate glasses and oxynitrides", "design": {"base": "Si", "second": "Sr", "second_percent": 34, "third": "Al", "third_percent": 15, "fourth": null, "fourth_percent": 0, "nitrogen": 0}, "nominal_atomic_percent": {"Al": 5.8, "O": 61.32, "Si": 19.73, "Sr": 13.15}, "method": "One cell of this glass, which learned potentials quenched from the melt and DFT then relaxed. One cell's values scatter about the glass's. Springs kept the hot anions from pairing. So fast a quench leaves more disorder than a real glass has, and the composition may really crystallise or unmix. VASP then calculated the cells in r²SCAN+rVV10 at one k-point, without spin. A cell counts as relaxed if no force is over 0.15 eV/Å. A learned potential proposes how the ions follow a strain or a field, and directions in which it slides are pinned. That can leave one cell's modulus a fifth too high. The moduli are Voigt's averages, an upper bound. Neighbours are counted within 1.32 times the cation's usual distance to its three nearest anions, and their means are over the cations. The mean bond length averages each kind of bond's median. The formation energy is from the elements' crystals and molecules, whose runs had their own cutoff and k-meshes, with no correction. The electrons' responses are plain r²SCAN's. The spectrum is of independent electrons on a finer mesh, with the empty bands raised by HSE06's shift. Tauc's line is fitted where α is 30,000 to 200,000 per cm, and no gap is given where it ends well below the cells' lowest transitions. The index is at 633 nm, from ε∞ in a finite field, with that spectrum's dispersion.", "check_against_measurements": {"summary": "Against measurements on dense films and bulk glasses of oxides and oxynitrides, this method's mean error, and its root-mean-square error in a change, were: density 1% low and 5% (45 cases); Young's modulus 18% low and 21% (29 cases); index 1% high and 3% (34 cases); dielectric constant κ 3% low and 37% (76 cases); Tauc gap 13% low and 23% (31 cases, and 1 with no value). Over amorphous materials of all sorts, they were 1% high and 2% for 50 bond lengths, and 1% high and 13% for 53 coordination numbers. No formation energy or thermal conductivity was compared.", "properties": {"density": {"bar": "met", "least_change_taken_as_resolved": "12%"}, "Young's modulus": {"bar": "missed, with an error in a change of 21% (23% among films), against a bar of 11% and 64% for predicting no change", "least_change_taken_as_resolved": "26%"}, "refractive index": {"bar": "missed, with an error in a change of 4.1% among films, against a bar of 3.5% and 19% for predicting no change", "least_change_taken_as_resolved": "7%"}, "dielectric constant κ": {"bar": "missed, with an error in a change of 37% (45% among films), against a bar of 15% and 90% for predicting no change", "least_change_taken_as_resolved": "57%"}, "Tauc gap": {"bar": "missed, with an error in a change of 23%, against a bar of 9% and 39% for predicting no change", "least_change_taken_as_resolved": "26%"}, "mean bond length": {"bar": "missed, with an error in a change of 2.7% among films, against a bar of 2% and 22% for predicting no change", "least_change_taken_as_resolved": "4%"}, "mean coordination number": {"bar": "missed, with an error in a change of 13% (15% among films), against a bar of 10% and 69% for predicting no change", "least_change_taken_as_resolved": "17%"}}}, "atoms_in_the_cell": {"Al": 6, "O": 63, "Si": 20, "Sr": 14}, "density_g_per_cm3": 3.258, "youngs_modulus_gpa": 56.691, "mean_coordination": 5.0, "mean_bond_length_angstrom": 2.101, "formation_energy_ev_per_atom": -3.172, "bulk_modulus_gpa": 44.396, "shear_modulus_gpa": 22.021, "failures": [], "structure_from_the_learned_potential": {"cubic_cell_side_angstrom": 11.51, "positions_angstrom": {"Al": [[2.747, 7.118, 2.726], [7.241, 9.304, 2.687], [8.328, 6.481, 9.317], [7.077, 5.319, 4.916], [2.54, 5.721, 9.833], [11.378, 7.508, 9.596]], "O": [[7.345, 5.071, 8.795], [4.198, 6.057, 10.446], [6.0, 4.814, 3.613], [1.573, 7.129, 9.594], [6.88, 4.357, 6.326], [3.201, 5.198, 8.206], [6.156, 9.335, 4.162], [0.068, 1.93, 0.393], [1.399, 8.188, 3.047], [2.751, 1.701, 0.232], [1.738, 4.371, 10.526], [7.558, 1.134, 3.733], [2.341, 8.588, 7.24], [6.565, 1.815, 1.264], [10.716, 9.803, 1.529], [5.318, 8.191, 0.144], [7.049, 9.436, 10.125], [10.161, 11.008, 10.763], [11.135, 8.098, 7.943], [7.797, 2.516, 7.898], [8.883, 9.532, 3.388], [9.444, 4.59, 7.37], [5.334, 5.753, 1.222], [10.006, 6.439, 9.879], [1.241, 3.608, 7.498], [2.265, 2.996, 3.808], [2.186, 5.501, 3.091], [5.144, 8.583, 8.574], [4.077, 10.575, 6.669], [7.811, 5.142, 1.778], [3.029, 7.172, 0.991], [8.563, 3.041, 10.344], [2.863, 4.793, 5.628], [0.858, 10.392, 8.782], [9.151, 2.953, 2.675], [3.936, 0.159, 9.085], [7.484, 6.846, 10.856], [4.425, 8.19, 5.768], [7.673, 7.717, 8.25], [9.867, 0.466, 2.766], [6.79, 7.32, 2.921], [7.773, 0.61, 9.831], [1.255, 1.367, 9.685], [7.806, 8.75, 1.042], [4.573, 1.585, 6.805], [5.101, 0.982, 3.527], [11.039, 1.043, 7.803], [8.684, 5.157, 4.197], [4.307, 7.368, 3.444], [0.353, 4.468, 4.81], [1.106, 6.224, 6.964], [11.336, 8.624, 10.945], [2.099, 0.738, 7.279], [7.178, 10.21, 7.558], [11.42, 10.244, 3.988], [9.728, 1.816, 5.097], [5.933, 2.483, 9.857], [6.624, 10.858, 1.965], [2.348, 9.779, 4.915], [0.381, 8.167, 5.494], [1.192, 10.943, 0.08], [6.399, 6.848, 5.384], [10.421, 5.222, 2.07]], "Si": [[7.492, 2.136, 9.464], [1.014, 9.099, 4.285], [6.925, 8.312, 11.299], [6.361, 0.861, 2.557], [10.167, 10.377, 2.948], [4.434, 6.825, 0.337], [1.327, 1.089, 11.338], [11.249, 10.145, 11.503], [0.885, 0.407, 8.389], [7.933, 4.109, 7.562], [2.067, 4.889, 7.073], [3.322, 9.281, 6.107], [9.104, 1.635, 3.691], [6.429, 5.838, 2.425], [1.858, 4.474, 4.294], [6.686, 9.033, 8.513], [9.119, 4.591, 2.708], [3.721, 0.437, 7.508], [5.479, 7.878, 4.453], [0.906, 7.845, 7.018]], "Sr": [[5.33, 6.41, 7.601], [9.813, 7.294, 0.969], [9.154, 1.296, 0.449], [2.849, 9.346, 9.668], [0.451, 2.053, 5.667], [1.37, 3.74, 1.35], [5.664, 0.217, 11.011], [10.386, 5.987, 5.7], [3.384, 2.705, 9.5], [6.651, 4.246, 11.259], [4.548, 2.907, 4.715], [11.012, 3.419, 9.25], [6.311, 11.359, 5.625], [9.413, 10.81, 8.523]]}}, "structure_relaxed_by_dft": {"cubic_cell_side_angstrom": 11.467, "positions_angstrom": {"Al": [[2.72, 7.106, 2.697], [7.211, 9.283, 2.678], [8.289, 6.431, 9.281], [7.07, 5.282, 4.883], [2.534, 5.708, 9.791], [11.331, 7.485, 9.574]], "O": [[7.307, 5.013, 8.77], [4.195, 6.044, 10.38], [6.008, 4.789, 3.566], [1.573, 7.12, 9.542], [6.89, 4.324, 6.293], [3.194, 5.162, 8.178], [6.127, 9.316, 4.151], [0.063, 1.903, 0.392], [1.38, 8.186, 3.019], [2.764, 1.701, 0.233], [1.716, 4.365, 10.478], [7.502, 1.187, 3.714], [2.347, 8.566, 7.231], [6.511, 1.858, 1.247], [10.685, 9.806, 1.547], [5.281, 8.199, 0.135], [7.043, 9.391, 10.057], [10.155, 10.975, 10.712], [11.069, 8.062, 7.919], [7.751, 2.451, 7.849], [8.846, 9.522, 3.397], [9.435, 4.529, 7.397], [5.327, 5.754, 1.198], [9.959, 6.416, 9.864], [1.246, 3.561, 7.473], [2.189, 2.986, 3.79], [2.154, 5.496, 3.069], [5.118, 8.537, 8.527], [4.104, 10.54, 6.633], [7.825, 5.165, 1.744], [2.996, 7.145, 0.959], [8.534, 2.983, 10.293], [2.838, 4.785, 5.595], [0.874, 10.31, 8.772], [9.123, 2.96, 2.654], [3.916, 0.149, 9.047], [7.431, 6.811, 10.806], [4.409, 8.128, 5.746], [7.644, 7.657, 8.196], [9.832, 0.5, 2.803], [6.767, 7.322, 2.901], [7.722, 0.554, 9.811], [1.268, 1.341, 9.645], [7.778, 8.733, 1.031], [4.538, 1.616, 6.785], [5.045, 0.97, 3.498], [10.984, 0.998, 7.785], [8.687, 5.168, 4.165], [4.281, 7.35, 3.405], [0.311, 4.49, 4.82], [1.096, 6.197, 6.964], [11.297, 8.579, 10.938], [2.081, 0.69, 7.232], [7.16, 10.16, 7.498], [11.378, 10.236, 4.02], [9.634, 1.874, 5.126], [5.9, 2.447, 9.807], [6.627, 10.849, 1.943], [2.366, 9.755, 4.898], [0.404, 8.141, 5.485], [1.225, 10.89, 0.093], [6.373, 6.8, 5.346], [10.435, 5.194, 2.015]], "Si": [[7.456, 2.076, 9.418], [1.023, 9.083, 4.278], [6.896, 8.288, 11.245], [6.316, 0.888, 2.535], [10.134, 10.367, 2.968], [4.416, 6.815, 0.319], [1.342, 1.079, 11.3], [11.231, 10.109, 0.009], [0.883, 0.368, 8.362], [7.914, 4.05, 7.543], [2.053, 4.86, 7.047], [3.334, 9.242, 6.093], [9.052, 1.674, 3.701], [6.429, 5.837, 2.393], [1.808, 4.477, 4.275], [6.663, 8.983, 8.454], [9.123, 4.595, 2.678], [3.708, 0.434, 7.468], [5.458, 7.846, 4.423], [0.912, 7.82, 7.019]], "Sr": [[5.318, 6.351, 7.572], [9.77, 7.27, 0.964], [9.1, 1.25, 0.459], [2.887, 9.289, 9.66], [0.422, 2.046, 5.657], [1.313, 3.755, 1.337], [5.604, 0.211, 10.979], [10.31, 5.996, 5.763], [3.38, 2.702, 9.451], [6.629, 4.195, 11.221], [4.484, 2.897, 4.66], [10.975, 3.352, 9.242], [6.31, 11.349, 5.605], [9.383, 10.707, 8.491]]}}, "run_times": ["melt and quench on the learned potential PET-MAD-S 1.6 (with VASP's single points, to correct its pressure), 6 runs (101 to 103 atoms): 5,427 to 7,263 s each on 4 vCPUs (AMD EPYC).", "r²SCAN+rVV10 relaxation in VASP, 6 runs (101 to 103 atoms): 361 to 793 s each on 16 vCPUs (AMD EPYC).", "r²SCAN response to a field in VASP, 4 runs (101 to 103 atoms): 675 to 1,826 s each on 16 vCPUs (AMD EPYC, Intel Xeon).", "r²SCAN+rVV10 force constants in VASP, 4 runs (101 to 103 atoms): 466 to 748 s each on 16 vCPUs (AMD EPYC, Intel Xeon).", "r²SCAN+rVV10 elastic constants in VASP, 5 runs (101 to 103 atoms): 977 to 1,746 s each on 16 vCPUs (AMD EPYC).", "HSE06 levels in VASP, 4 runs (101 to 103 atoms): 162 to 262 s each on 16 vCPUs (AMD EPYC, Intel Xeon).", "r²SCAN optical spectrum in VASP, 4 runs (101 to 103 atoms): 490 to 903 s each on 16 vCPUs (AMD EPYC, Intel Xeon).", "r²SCAN response to a field in VASP (again, by damped steps, as the Born charges had missed their sum rule) (103 atoms): 2,113 s on 16 vCPUs (Intel Xeon).", "r²SCAN+rVV10 elastic constants in VASP, with no result: 1,104 s on 16 vCPUs (AMD EPYC)."]}